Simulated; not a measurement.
{"formula": "Ba(SH)2", "space_group": "P-3m1", "property": "refractive index and optical absorption", "method": {"name": "r²SCAN+rVV10 by independent particles, moved to HSE06's gap, without excitons, local fields, phonons or spin–orbit coupling", "program": "dft", "known_error": "In our tests on 54 crystals with direct gaps over 1.2 eV, it missed the refractive index measured below the gap by 3% on average, while Abbe numbers were about a quarter too high, and absorption near the edge was often only half the measured."}, "notes": ["Local fields would lower the index and the absorption most for light polarised perpendicular to its layers. In our tests on four layered semiconductors, that index less the one within the layers was 0.2 to 0.6 too high, so a large birefringence may be half the real one, and a small one many times too small or of the wrong sign.", "Coordinates of k are in the reciprocal axes of the conventional cell.", "The remaining notes are on the crystal's structure and ground state.", "The gap in r²SCAN+rVV10 is typically 20 to 30% too narrow, by our tests."], "structure": {"cell": {"a": 4.946, "c": 5.799}, "sites": [["Ba", "1a", 0, 0, 0], ["H", "2d", "1/3", "2/3", 0.4728], ["S", "2d", "1/3", "2/3", 0.2412]], "relaxed_in": "r²SCAN+rVV10", "starting_structure": "a calculated one, made by putting other elements into a structure from the Materials Project or the Crystallography Open Database and relaxing it with the learned potential PET-OMat"}, "values": {"refractive_index_at_long_wavelengths": 1.8, "electronic_permittivity": 3.24, "refractive_index_at_589_nm": 1.85, "refractive_index_at_589_nm_by_polarisation": {"across c": 1.87, "along c": 1.8}, "birefringence_at_long_wavelengths": 0.048, "birefringence_at_589_nm": 0.063, "abbe_number": 25, "onset_of_direct_absorption_at_1_per_μm_eV": 4.68, "onset_above_band_gap_eV": 0.45, "onset_of_direct_absorption_at_10_per_μm_eV": 4.88, "direct_absorption_at_589_nm_per_μm": 0, "efficiency_of_an_ideal_solar_cell_0.5_μm_thick_by_direct_absorption_percent": 0.0}, "ground_state": {"method": "r²SCAN+rVV10", "program": "dft", "energy_above_hull_meV_per_atom": 71, "magnetic_order": "none"}, "notes_on_the_results": {"notes": ["Every transition is moved up by 0.80 eV, which makes the least direct gap 4.66 eV, as in HSE06. The band gap in HSE06 is 4.23 eV, and without phonons nothing is absorbed between the two.", "The transition across r²SCAN+rVV10's least direct gap, at a point near k = (0.44, 0.11, 0), is weak: its Kane energy 2|p|²/m is 0.18 eV, as a mean over polarisations (0.12 across c and 0.29 along c). The first transition at that point whose mean Kane energy is 1 eV or more lies 0.49 eV higher.", "The polarisations' onsets lie close together: their spread, from where one reaches 1 per μm to where all do, is 0.03 eV.", "Up to 12 eV, the mean ε₂, smoothed by 0.1 eV, has peaks of 3.4 at 6.3 eV, 5.6 at 9.0 eV and 2.3 at 11.6 eV.", "The onsets share the error of HSE06's gap. In our tests on crystals other than halides to which it gave 4 to 6 eV, HSE06 missed 14 measured band gaps by 0.4 eV on average, nearly always too narrow, and 28 edges of absorption by as much, either way.", "The remaining notes are on the crystal's structure and ground state.", "The crystal lies 71 meV per atom above another structure of this formula, one from our own calculations in space group P2_1/c."]}, "run_times": {"this_property": ["HSE06 single point with band energies (5 atoms, 4×4×4 k-mesh, bands at 2 k-points): 7 s on 16 vCPUs (AMD EPYC 7R13).", "r²SCAN+rVV10 single point with independent-particle optics (5 atoms, 144 k-points, 41 bands, k·p interpolation between the k-points): 14 s on 4 vCPUs (AMD EPYC).", "r²SCAN+rVV10 single point with independent-particle optics (5 atoms, 144 k-points, 1 k-point for the optics, 18 empty bands): 12 s on 4 vCPUs (Intel Xeon).", "Together these used 3.6 vCPU-minutes."]}}